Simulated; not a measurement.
{"formula": "MgNi2O4", "space_group": "Pmmn", "property": "band gap", "method": {"name": "HSE06, without phonons or spin–orbit coupling", "program": "dft", "known_error": "In our tests on 44 magnetic insulators of 3d metals, HSE06 missed the measured gap, mostly an edge of absorption, by 0.7 eV on average, and was usually too wide."}, "notes": ["HSE06 can hold up moments and open a false gap in a compound that is really a metal, as many with one d electron or a mixed valence are.", "Coordinates of k are in the reciprocal axes of the conventional cell.", "The remaining notes are on the crystal's structure and ground state.", "r²SCAN+U can choose the wrong magnetic order, or give one to a crystal that really has none."], "caution": "The crystal's structure or ground state is in some doubt; see the notes after the results.", "structure": {"origin_choice": 2, "cell": {"a": 5.713, "b": 10.029, "c": 4.875}, "sites": [["Mg", "2a", 0.25, 0.25, 0.1554], ["Mg", "2b", 0.25, 0.75, 0.5096], ["Ni", "4c", 0, 0, 0], ["Ni", "4e", 0.25, 0.0097, 0.5115], ["O", "4e", 0.25, 0.0987, 0.8541], ["O", "4e", 0.25, 0.6019, 0.2177], ["O", "8g", 0.0006, 0.1123, 0.3215]], "relaxed_in": "r²SCAN+U (U = 2.4 eV on Ni)", "starting_structure": "a calculated one from the Materials Project"}, "values": {"band_gap_eV": 1.5, "gap_type": "direct", "valence_top_at": "zone-boundary point k = (0, 0, 0.5)", "conduction_bottom_at": "zone-boundary point k = (0, 0, 0.5)", "least_direct_gap_eV": 1.5, "sizes_of_the_largest_moments_within_atomic_spheres_μB": {"Ni": 0.94, "O": 0.29}}, "ground_state": {"method": "r²SCAN+U", "program": "dft", "energy_above_hull_meV_per_atom": 105, "band_gap_eV": 0.0, "magnetic_order": "antiferromagnetic"}, "notes_on_the_results": {"notes": ["The structure was relaxed as a metal's, since r²SCAN+U leaves it no gap.", "The remaining notes are on the crystal's structure and ground state.", "Another structure of this formula, one from our own calculations in space group Imma, lies 102 meV per atom below the crystal.", "The crystal comes out as a metal with its U, which suits insulators: a U favours moments, and an order of charges or orbitals that would open a gap can be missed."]}, "run_times": {"this_property": ["HSE06 single point with band energies, 2 runs (28 atoms, 64 k-points, spin-polarised): 2.5 min (bands at 1 k-point) and 2.5 min (bands at 4 k-points) on 16 vCPUs (Intel Xeon)."]}}